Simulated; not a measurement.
{"material": "YAuIn", "space_group": "P-62m (189)", "method": "Plane-wave PAW DFT in our DFT code, on a perfect, fully ordered crystal, which may really be disordered, or stable only at another pressure or temperature. The main method, r²SCAN, relaxed it at 0 K within its space group, and searched its primitive cell for a lower electronic or magnetic state. Its Fermi surface is in r²SCAN, PBEsol, LAK (the meta-GGA of Lebeda, Aschebrock and Kümmel), HSE06 and r²SCAN with spin–orbit coupling, all from that structure and any moments, with no further search. Spin–orbit coupling is left out unless it's named. The interpolated bands were cut into sheets at a row of energies, for a thermal mean at 295 K, and Chambers's formula was summed over the electrons' semiclassical orbits on them, without magnetic breakdown. Except in any section on phonons, the scattering isn't calculated. Every state is assumed to have either the same mean free path λ or the same relaxation time, whose size then cancels from the weak-field Hall coefficient.", "definitions": "The Hall tensor R is that of E = (R B) × J, and is negative for electrons. Its mean is a third of its trace. The Hall density is 1/|eR|, from that mean, and counts the carriers only for a single round pocket. ρλ is the resistivity times an equal path, and its mean is that of the mean conductivity. The Hall mobility is the size of the mean R over the mean resistivity, so in an anisotropic metal it mixes directions. It's left out where the anisotropy is extreme, or puts it above the mobility for every choice of axes. The ballistic conductance is per area of the named plane. x lies along a, y in the plane of a and b, and z at right angles to both.", "tests": "Our tests, as shares of a Hall tensor's largest component (or of 0.5e-10 m³/C, if that is more), for assumed scattering: in the main method, finer meshes and sheets moved about 4,000 metals' tensors at 0 K by a median 0.3%, about one in 100 by over 10%, and the worst by 56%. Our own sum over the triangles stands in for the orbits where the usual sheets failed, where ρλ differs over tenfold between directions, or where the tensors at 0 and 295 K lie very far apart. In PBEsol, VASP with BoltzTraP2 repeated 131 cells of up to 8 atoms within a median 2.5% for equal paths and 5% for equal times, though a tenth were over about 20% off, and the worst 73%. The finer settings moved the mean transverse magnetoresistance at 100 T nm by a median 0.3% of itself and up to 20%, where it's over 0.001%. HSE06's k-mesh is twice as coarse as the others', and neither it nor the phonons' meshes were tested.", "lab_check": "Our Hall coefficients missed their lab check, which was fixed beforehand for equal paths. In 15 nonmagnetic compounds at room temperature, two of them silicides and none an aluminide, the main method's differed from the measured ones by a median 59%, with one sign wrong, and 5 of 14 elements' signs were wrong too. For equal times the compounds' differed by 57%, with no sign wrong. With the phonons' own scattering they differed by 39%, with no sign wrong, in the 14 that gave a value. Most of the measurements are of films or were read off figures, and three doubtful ones were left out. Other studies of three of our worst misses, which we looked for only afterwards, differ from those used by up to tenfold and lie nearer to ours, so these figures may overstate our errors up to twofold.", "series": ["Crystals in P-62m with 1+2 Au, 3 In and 3 X in the primitive cell: Hall coefficients", "Crystals in P-62m with 3 In, 3 Y and 1+2 X in the primitive cell: Hall coefficients"], "doubts": ["Some of these results are doubtful; see the notes after them."], "with_the_phonons'_scattering": "Its phonons weren't calculated, so its stability is unchecked too.", "Hall_coefficient_at_295_K_for_assumed_scattering_1e-10_m3_C": {"r²SCAN": {"equal_mean_free_paths": {"field along a": 3.21, "field along c": 46.6, "mean": 17.7}, "equal_relaxation_times": {"field along a": 3.56, "field along c": 77.1, "mean": 28.1}}, "PBEsol": {"equal_mean_free_paths": {"field along a": 2.98, "field along c": 43.1, "mean": 16.4}, "equal_relaxation_times": {"field along a": 3.46, "field along c": 71.8, "mean": 26.2}}, "LAK": {"equal_mean_free_paths": {"field along a": 3.26, "field along c": 49.0, "mean": 18.5}, "equal_relaxation_times": {"field along a": 3.52, "field along c": 80.3, "mean": 29.1}}, "HSE06": {"equal_mean_free_paths": {"field along a": 3.26, "field along c": 46.8, "mean": 17.8}, "equal_relaxation_times": {"field along a": 3.43, "field along c": 72.1, "mean": 26.3}}, "r²SCAN with spin–orbit coupling": {"equal_mean_free_paths": {"field along a": 3.3, "field along c": 52.9, "mean": 19.8}, "equal_relaxation_times": {"field along a": 1.69, "field along c": 48.3, "mean": 17.2}}}, "its_mean_for_equal_paths": {"sign": "All 5 methods with a value have it positive, though they share that assumption.", "range_across_methods_1e-10_m3_C": 3.4, "as_percent_of_their_mean_size": 19.0}, "from_that_mean": {"r²SCAN": {"sign": "as of holes", "Hall_density_1e22_per_cm3": 0.353, "Hall_density_per_atom": 0.0806}, "PBEsol": {"sign": "as of holes", "Hall_density_1e22_per_cm3": 0.381, "Hall_density_per_atom": 0.0869, "Hall_mobility_for_each_nm_of_path_cm2_V_s": 6.81}, "LAK": {"sign": "as of holes", "Hall_density_1e22_per_cm3": 0.337, "Hall_density_per_atom": 0.0769}, "HSE06": {"sign": "as of holes", "Hall_density_1e22_per_cm3": 0.352, "Hall_density_per_atom": 0.0801}, "r²SCAN with spin–orbit coupling": {"sign": "as of holes", "Hall_density_1e22_per_cm3": 0.315, "Hall_density_per_atom": 0.0717}}, "by_band_in_r²SCAN_for_equal_paths": {"about": "The bands near the Fermi level, upwards in energy, but for those with next to no part. Two that a screw axis sticks together on a face of the zone count as one.", "bands": [{"percent_of_the_conductivity": 3.6, "part_of_the_mean_Hall_coefficient_1e-10_m3_C": 5.23}, {"percent_of_the_conductivity": 18.4, "part_of_the_mean_Hall_coefficient_1e-10_m3_C": 10.2}, {"percent_of_the_conductivity": 27.2, "part_of_the_mean_Hall_coefficient_1e-10_m3_C": 2.0}, {"percent_of_the_conductivity": 25.0, "part_of_the_mean_Hall_coefficient_1e-10_m3_C": 0.267}, {"percent_of_the_conductivity": 25.8, "part_of_the_mean_Hall_coefficient_1e-10_m3_C": -0.041}]}, "magnetoresistance": {"about": "The rise of the resistivity in a field, in % and to no finer than 0.001, for equal paths. It depends only on the field times the path. A mean is over fields and currents along x, y and z. These values have no lab check.", "transverse_mean": {"r²SCAN": {"100 T nm": 1.1, "1000 T nm": 34.0}, "PBEsol": {"100 T nm": 1.1, "1000 T nm": 35.0}, "LAK": {"100 T nm": 1.2, "1000 T nm": 34.0}, "HSE06": {"100 T nm": 1.2, "1000 T nm": 34.0}, "r²SCAN with spin–orbit coupling": {"100 T nm": 1.1, "1000 T nm": 34.0}}, "longitudinal_mean": {"r²SCAN": {"100 T nm": 0.52, "1000 T nm": 12.0}, "PBEsol": {"100 T nm": 0.5, "1000 T nm": 12.0}, "LAK": {"100 T nm": 0.58, "1000 T nm": 12.0}, "HSE06": {"100 T nm": 0.59, "1000 T nm": 12.0}, "r²SCAN with spin–orbit coupling": {"100 T nm": 0.42, "1000 T nm": 12.0}}, "in_r²SCAN_at_100_T_nm": {"field along x": {"current along x": 0.78, "current along y": 2.3, "current along z": 0.25}, "field along y": {"current along x": 2.3, "current along y": 0.76, "current along z": 0.24}, "field along z": {"current along x": 0.82, "current along y": 0.82, "current along z": 0.007}}}, "Fermi_surface": {"r²SCAN": {"rho_lambda_1e-16_ohm_m2": {"along a": 66.6, "along c": 10.7, "mean": 24.3}, "mean_speed_1e5_m_s": 5.99, "ballistic_conductance_1e15_S_m2": {"(0001)": 0.504, "(10-10)": 0.15, "(11-20)": 0.146, "(10-11)": 0.454}}, "PBEsol": {"rho_lambda_1e-16_ohm_m2": {"along a": 62.6, "along c": 10.8, "mean": 24.0}, "mean_speed_1e5_m_s": 5.43, "ballistic_conductance_1e15_S_m2": {"(0001)": 0.504, "(10-10)": 0.159, "(11-20)": 0.155, "(10-11)": 0.455}}, "LAK": {"rho_lambda_1e-16_ohm_m2": {"along a": 68.4, "along c": 10.7, "mean": 24.4}, "mean_speed_1e5_m_s": 6.16, "ballistic_conductance_1e15_S_m2": {"(0001)": 0.503, "(10-10)": 0.145, "(11-20)": 0.141, "(10-11)": 0.454}}, "HSE06": {"rho_lambda_1e-16_ohm_m2": {"along a": 66.5, "along c": 10.6, "mean": 24.2}, "mean_speed_1e5_m_s": 6.91, "ballistic_conductance_1e15_S_m2": {"(0001)": 0.504, "(10-10)": 0.148, "(11-20)": 0.143, "(10-11)": 0.456}}, "r²SCAN with spin–orbit coupling": {"rho_lambda_1e-16_ohm_m2": {"along a": 81.0, "along c": 10.9, "mean": 25.7}, "mean_speed_1e5_m_s": 5.65, "ballistic_conductance_1e15_S_m2": {"(0001)": 0.495, "(10-10)": 0.133, "(11-20)": 0.129, "(10-11)": 0.439}}}, "at_0_K": {"Hall_coefficient_1e-10_m3_C": {"r²SCAN": {"equal_mean_free_paths": {"field along a": 3.22, "field along c": 46.5, "mean": 17.7}, "equal_relaxation_times": {"field along a": 3.58, "field along c": 77.9, "mean": 28.4}}}, "largest_change_of_a_component_with_finer_meshes_and_sheets_in_r²SCAN": {"equal_mean_free_paths": {"1e-10_m3_C": 0.09, "percent_of_the_largest_component": 0.2}, "equal_relaxation_times": {"1e-10_m3_C": 0.23, "percent_of_the_largest_component": 0.3}}}, "copper_calculated_likewise": {"Hall_coefficient_at_295_K_1e-10_m3_C": {"with_the_phonons'_scattering": {"r²SCAN": -0.399, "PBEsol": -0.389, "RPBE": -0.477}, "equal_mean_free_paths": {"r²SCAN": -0.357, "PBEsol": -0.358, "LAK": -0.35, "HSE06": -0.375}, "equal_relaxation_times": {"r²SCAN": -0.452, "PBEsol": -0.453, "LAK": -0.444, "HSE06": -0.472}}, "transverse_magnetoresistance_at_100_T_nm_percent": {"r²SCAN": 0.027, "PBEsol": 0.027, "LAK": 0.027, "HSE06": 0.028}}, "structure_in_r²SCAN": {"conventional_cell": {"lengths_A": [7.73, 7.73, 3.9642], "angles_deg": [90.0, 90.0, 120.0]}, "primitive_vectors_A": [[7.73, 0.0, 0.0], [-3.865, 6.6944, 0.0], [0.0, 0.0, 3.9642]], "fractional_sites": [["Y", 0.4042, 0.0, 0.0], ["Y", 0.0, 0.4042, 0.0], ["Y", 0.5958, 0.5958, 0.0], ["Au", 0.0, 0.0, 0.0], ["Au", 0.3333, 0.6667, 0.5], ["Au", 0.6667, 0.3333, 0.5], ["In", 0.7391, 0.0, 0.5], ["In", 0.0, 0.7391, 0.5], ["In", 0.2609, 0.2609, 0.5]]}, "notes_on_the_results": {"doubts": ["In HSE06 the program warned of a possible lower state, with a gap or unpaired spins, though true metals can get that warning too. None was searched for.", "In r²SCAN its ρλ differs 6.2-fold between directions, so a polycrystal's Hall coefficient can lie far from this mean."]}, "run_times": ["r²SCAN relaxation of the crystal, with a search for lower electronic states, in our DFT code (9 atoms): 95 s on 32 vCPUs (AMD EPYC).", "r²SCAN Fermi sheets at 295 K, with their orbits in a magnetic field, in our DFT code (9 atoms): 173 s on 16 vCPUs (Intel Xeon).", "r²SCAN Fermi sheets at 0 K, with their orbits in a magnetic field, in our DFT code, 2 runs (9 atoms): 24 to 39 s each on 16 vCPUs (AMD EPYC, Intel Xeon).", "PBEsol Fermi sheets at 295 K, with their orbits in a magnetic field, in our DFT code (9 atoms): 132 s on 16 vCPUs (Intel Xeon).", "LAK Fermi sheets at 295 K, with their orbits in a magnetic field, in our DFT code (9 atoms): 89 s on 16 vCPUs (Intel Xeon).", "HSE06 Fermi sheets at 295 K, with their orbits in a magnetic field, in our DFT code (9 atoms): 95 s on 16 vCPUs (AMD EPYC).", "r²SCAN with spin–orbit coupling Fermi sheets at 295 K, with their orbits in a magnetic field, in our DFT code (9 atoms): 309 s on 16 vCPUs (Intel Xeon)."]}